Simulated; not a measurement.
{"formula": "KBaYSi2O7", "space_group": "P2_1/c", "property": "point defect", "of": {"defect": "O vacancy", "site": ["O", "4e", 0.1777, 0.7029, 0.7638]}, "method": {"name": "r²SCAN supercell at one k-point, searched from several starting structures in PBEsol, corrected for its size, and set against HSE06's band edges", "program": "VASP 6.6.1, with our DFT code for the band edges and the permittivity, and pydefect 0.10.1 for the correction", "known_error": "Seven anion vacancies' levels were 0.6 eV from measured ones on average; formation energies were 0.5 eV off for Schottky and Frenkel pairs, nearly all in halides, and a like calculation of neutral oxygen vacancies was 0.8 eV off."}, "notes": ["The remaining notes are on the crystal's structure and ground state.", "The gap in r²SCAN is typically 20 to 30% too narrow, by our tests."], "caution": "Some of these results are doubtful; see the notes after them.", "values": {"host_band_gap_eV": 6.49, "stable_charges": [2, 0], "further_charges_may_be_stable": true, "transition_levels": [{"charges": "+2/0", "above_valence_band_eV": 2.95, "below_conduction_band_eV": 3.54}], "formation_energy_with_fermi_level_at_valence_band_top_eV": {"+2": -5.21, "+1": -1.64, "0": 0.69}, "formation_energy_with_fermi_level_in_mid_gap_eV": 0.69, "growth_for_these_energies": {"favours_the_defect": "most", "chemical_potentials_from_elements_at_0_K_eV": {"O": -5.03}, "in_equilibrium_with": ["solid Ba₂SiO₄ from the Materials Project", "solid K₃YSi₂O₇ (structure by analogy)", "solid BaSi₂ from the Materials Project", "solid Y₂O₃ from the Materials Project"]}, "opposite_growth": {"chemical_potentials_from_elements_at_0_K_eV": {"O": -1.1}, "in_equilibrium_with": ["O₂ gas at 1000 K and 1 bar"], "adds_to_formation_energy_eV": 3.93}}, "structure": {"cell": {"a": 9.78, "b": 5.729, "c": 14.237, "beta": 117.01}, "sites": [["K", "4e", 0.0041, 0.2347, 0.1351], ["Ba", "4e", 0.4648, 0.2309, 0.328], ["Y", "4e", 0.2612, 0.2406, 0.5218], ["Si", "4e", 0.171, 0.7447, 0.1464], ["Si", "4e", 0.3265, 0.7287, 0.3786], ["O", "4e", 0.0088, 0.2404, 0.4361], ["O", "4e", 0.1777, 0.7029, 0.7638], ["O", "4e", 0.2577, 0.0013, 0.6513], ["O", "4e", 0.2639, 0.5395, 0.6271], ["O", "4e", 0.2998, 0.0347, 0.9083], ["O", "4e", 0.3239, 0.5807, 0.9612], ["O", "4e", 0.4798, 0.7431, 0.3613]], "relaxed_in": "r²SCAN", "starting_structure": "a measured one from the Crystallography Open Database"}, "ground_state": {"method": "r²SCAN", "program": "our DFT code", "energy_above_hull_meV_per_atom": 0, "magnetic_order": "none"}, "notes_on_the_results": {"notes": ["Charges from +2 to 0 were calculated, in a supercell of 96 atoms whose images lie 11.3 Å apart. There, at one mean-value k-point, away from Γ, VASP relaxed about 17 defect structures with PBEsol, and then, with r²SCAN, the best at each charge that the defect held. A relaxation stops, often at its first step in the second functional, once it is predicted to gain under 4 meV more in the first or 8 meV in the second, and that gain is counted. One that runs out of steps may have up to 50 meV left. The size correction (after Kumagai and Oba) uses a static permittivity of 9.0 to 11.9 by axis. Of three sites it is on the one that is lowest at a charge of +2, by 0.49 and 0.72 eV in PBEsol. Its other charges were started only there, and on another site its levels may differ. Of the seven sites that O has, only three were calculated.", "Aligned by the mean electrostatic potential, HSE06's valence-band top lies 0.79 eV below r²SCAN's, and its conduction-band bottom 0.22 eV above r²SCAN's, whose gap is 5.47 eV with the supercell's settings. Unless it is said below, a deep level stays put while those edges move, so its depth changes by that edge's shift.", "The level (+2/0) takes more than one electron at once (negative U), and there the charge +1 lies 0.62 eV higher.", "At a charge of +2, one O atom nearby moves 1.7 Å, to lie between two empty sites, and then has 2 Si at 1.68 to 1.72 Å, while one other O atom moves 1.4 Å towards the site. At a charge of 0, its 2 nearest Si (at first 1.67 Å away) move about 0.25 Å inwards.", "No run was made at a negative charge, since the search stops where PBEsol shows no level of the defect's own for more electrons, so such a state isn't ruled out.", "O₂ is taken as no richer than at 1000 K and 1 bar, and all else is at 0 K. With the Fermi level less than 2.60 eV above the valence-band top its energy is below zero, so it would form until it had pushed the Fermi level back.", "Only the nearest neighbours are listed, so longer bonds may be left out. HSE06 often makes so wide a gap too narrow, by a few tenths of an eV or, in the widest, by over 2 eV, so levels may lie further from one edge or both than is given, and one just inside the true gap may be missed. The edges' error also passes into the formation energies of charged states, and of those with a shallow or localised carrier.", "At +2 the search also started with the cation that has lost its O bonded to another anion nearby. The sites were compared without such starts, which only the reported one had. Where that left a charge with several likely forms, r²SCAN relaxed each, and chose among them. A lower form that none of the starts leads to isn't ruled out."]}, "run_times": {"this_property": ["Our DFT code, r²SCAN single point (48 atoms, 18 k-points): 10 s on 16 vCPUs (AMD EPYC).", "Our DFT code, HSE06 single point (48 atoms, 8 k-points): 2.5 min on 32 vCPUs (AMD EPYC).", "Our DFT code, r²SCAN single point with band energies (48 atoms, 30 k-points, bands at 4 k-points): 16 s on 16 vCPUs (AMD EPYC).", "Our DFT code, r²SCAN DFPT Γ-point phonons, permittivity and Born charges with their ground state (48 atoms, 18 k-points, further k-points of its own for the field's response): 2.6 min on 16 vCPUs (AMD EPYC).", "pydefect, finite-size charge corrections, 15 runs: 2 to 4 s each on 4 vCPUs (AMD EPYC), summing to 42 s.", "Its runs, timed or not, include those on the perfect crystal, and any on an element, but not those behind its hull of competing phases."]}}